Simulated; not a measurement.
{"formula": "Mn2Ge2O7", "space_group": "C2/m", "property": "effective masses", "method": {"name": "r²SCAN+U without spin–orbit coupling or phonons, as the bare bands' conductivity masses, averaged over each edge's carriers at 300 K", "program": "The DFT code and BoltzTraP2 26.3.1"}, "notes": ["A carrier's mass is the harmonic mean over directions.", "The distance to the next band is the least at one k-point, among the states within 0.1 eV of the edge.", "The moments are held in their order, which a real crystal may have lost at 300 K. Another order, even of nearly the same energy, can halve or double a heavy mass.", "Values are capped at 50 mₑ. A heavier mass is only rough, and the interpolation's noise can make it far too light.", "These masses can depend strongly on the U, and with the same U two codes differed by a quarter in one of our tests. Real carriers in such a crystal may hop as small polarons, which are left out.", "The remaining notes are on the crystal's structure and ground state.", "In our tests on oxides, the gap in r²SCAN with a U missed measured ones by 0.5 eV on average, and was about as often too wide as too narrow.", "r²SCAN+U can choose the wrong magnetic order, or give one to a crystal that really has none."], "caution": "Some of these results are doubtful; see the notes after them.", "structure": {"cell": {"a": 6.067, "b": 8.733, "c": 4.898, "beta": 97.07}, "sites": [["Mn", "4g", 0, 0.3116, 0], ["Ge", "4i", 0.2601, 0, 0.3957], ["O", "2c", 0, 0, 0.5], ["O", "4i", 0.4223, 0, 0.7294], ["O", "8j", 0.2479, 0.1747, 0.2051]], "relaxed_in": "r²SCAN+U (U = 1.7 eV on Mn)", "starting_structure": "a calculated one from the Open Quantum Materials Database"}, "values": {"electron_mass_mₑ": 4.3, "electron_masses_by_direction_mₑ": {"at 2° from a": 1.8, "along b": 8.5, "at 2° from the normal to the ab plane": 45}, "electron_density_of_states_mass_mₑ": 5.5, "effective_density_of_conduction_states_at_300_K_per_cm3": 3.2e+20, "distance_to_the_next_conduction_band_of_its_spin_eV": 0.92, "hole_mass_mₑ": 1.1, "hole_masses_by_direction_mₑ": {"along a": 0.59, "along b": 1.1, "normal to the ab plane": "over 50"}, "hole_density_of_states_mass_mₑ": 1.9, "effective_density_of_valence_states_at_300_K_per_cm3": 6.7e+19, "distance_to_the_next_valence_band_of_its_spin_eV": 0.53}, "ground_state": {"method": "r²SCAN+U", "program": "dft", "energy_above_hull_meV_per_atom": 85, "magnetic_order": "antiferromagnetic", "kind_of_order_is_decided_in_this_method": false}, "notes_on_the_results": {"notes": ["Holes: 0.59 mₑ along a, 1.09 along b and 130 normal to the ab plane, with a harmonic mean of 1.15. Their density-of-states mass, with all bands and valleys, is 1.92 mₑ. At the edge's own wavevector, the next band of its spin lies 0.62 eV lower. Among the states within 0.1 eV of the edge, that vertical distance falls to about 0.53 eV.", "The gap of these bands, 0.51 eV, is well under HSE06's, 1.86, but HSE06 can overstate the gaps of such compounds, so either may be the nearer.", "The real crystal may be a metal, without these band edges.", "The magnetic cell is twice as large as the crystal's primitive cell. That folds the bands, so the next band can be the same one, brought from another wavevector.", "The remaining notes are on the crystal's structure and ground state.", "The magnetic order is undecided, since the lowest states are too close to rank with confidence.", "The gap depends on the order: in r²SCAN+U and on the same k-points, another state, with a net moment of 8.0 μB per formula unit, has a gap that is 0.12 eV narrower."], "on_the_method": {"known_error": "We have no test on magnets or on bands as narrow as its electrons', whose masses depend strongly on the functional and the U, and whose real carriers often hop as small polarons."}}, "run_times": {"this_property": ["r²SCAN+U single point with band energies, 5 runs (22 atoms, 144 k-points, spin-polarised): from 20 s (bands at 74 k-points) to 69 s (bands at 320 k-points) on 16 vCPUs (AMD EPYC), summing to 4.6 min.", "BoltzTraP2, band interpolation and Boltzmann transport (22 atoms, 4 bands, 576 irreducible k-points): 6 s on 4 vCPUs (AMD EPYC).", "Together these used 74 vCPU-minutes."]}}